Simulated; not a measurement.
{"formula": "La2CoO4", "space_group": "I4/mmm", "property": "relaxed structure and formation energy", "method": {"name": "r²SCAN+U (U = 2.3 eV on Co)", "program": "dft", "known_error": "On oxides and halides with a U in our tests, it missed measured formation enthalpies by 0.03 eV per atom and volumes by 1% on average. Its competing phases and elements may have used any of our builds. Put on one zero, their energies agreed within 0.13 meV per atom in nine of ten, but about one magnetic run in fifty ended in another state."}, "notes": ["The hull is built from a list of measured and predicted phases of these elements, in the same method. Most of those were relaxed by a learned potential and then loosely by DFT, which in a few left the potential's cell as it was.", "The energies of the metals with a U, and of O₂, F₂ and Cl₂, each have a shift that is fitted to measured formation enthalpies.", "A label such as O1 counts that element's sites, in the structure's order.", "The formation energy is relative to double hcp La, Co's fitted energy and O₂'s fitted energy.", "A real form can lie above another if it is made at high pressure or temperature. DFT can also misrank two forms, as r²SCAN puts rutile above anatase, and hcp Co above bcc.", "Its gap is called direct or indirect in the zone of the magnetic cell, which is twice as large as the crystal's primitive cell and folds its bands.", "In our tests on oxides, the gap in r²SCAN with a U missed measured ones by 0.5 eV on average, and was about as often too wide as too narrow.", "r²SCAN+U can choose the wrong magnetic order, or give one to a crystal that really has none."], "caution": "Some of these results are doubtful; see the notes after them.", "values": {"formation_energy_eV_per_atom": -3.02, "energy_above_hull_meV_per_atom": 26, "band_gap_eV": 1.38, "gap_is_direct": false, "least_direct_gap_eV": 1.54, "density_g_per_cm3": 6.94, "volume_Å3_per_atom": 13.7, "magnetic_order": "antiferromagnetic", "kind_of_order_is_decided_in_this_method": true, "net_moment_μB_per_formula_unit": 0.0, "dimensions_of_bonding": 3, "is_polar": false, "nearest_neighbours_Å": {"Co–O": 1.94, "La–O": 2.3}, "neighbours": {"La": "9 O (1 at 2.30, 4 at 2.61 and 4 at 2.80 Å)", "Co": "6 O (4 at 1.94 and 2 at 2.30 Å) [CoO₆ octahedron, uneven bonds]", "O1": "2 Co at 1.94 Å (180° apart) and 4 La at 2.61 Å", "O2": "1 Co at 2.30 Å and 5 La (1 at 2.30 and 4 at 2.80 Å)"}, "shortest_distances_of_other_pairs_Å": {"La–Co": 3.26, "La–La": 3.5, "Co–Co": 3.88}, "lowest_mixture_of_other_formulas": [{"formula": "La2O3", "space_group": "P-3m1", "share_of_atoms": 0.714, "formation_energy_eV_per_atom": -3.771, "structure_is_from": "the Materials Project"}, {"formula": "CoO", "space_group": "P6_3mc", "share_of_atoms": 0.286, "formation_energy_eV_per_atom": -1.233, "structure_is_from": "the Materials Project"}], "energy_above_that_mixture_meV_per_atom": 26}, "measured": ["Measured on La2CoO4 (Cmce): volume 13.50 Å³/atom (diffraction)."], "structure": {"cell": {"a": 3.885, "c": 12.712}, "sites": [["La", "4e", 0, 0, 0.3623], ["Co", "2a", 0, 0, 0], ["O", "4c", 0, 0.5, 0], ["O", "4e", 0, 0, 0.1811]], "relaxed_in": "r²SCAN+U (U = 2.3 eV on Co)", "before_relaxation": {"source": "a calculated one from the Materials Project", "space_group": "I4/mmm", "cell": {"a": 3.899, "c": 12.749}, "sites": [["La", "4e", 0, 0, 0.3622], ["Co", "2a", 0, 0, 0], ["O", "4c", 0, 0.5, 0], ["O", "4e", 0, 0, 0.1818]]}}, "notes_on_the_results": {"notes": ["A learned potential took the relaxation's first steps, and DFT finished it. Its relaxation looked for no distortion of lower symmetry, except any that an order of spins or orbitals brings. A separate calculation of its harmonic phonons, in the same method, gave an imaginary mode. That may mean that the crystal would distort at 0 K, but in a metal or a magnet it can also be only an error of that calculation. These values are for the structure as given.", "Through its 9 O, La shares faces with 5 La and 4 Co, edges with 4 La, and corners with 8 La and 1 Co. Through its 6 O, Co shares faces with 8 La, and corners with 2 La and 4 Co (Co–O–Co 180°).", "Another structure of this formula, one from the Materials Project in space group Cmce, lies 13 meV per atom below the crystal. That structure has a formation energy of −3.033 eV per atom and 14.0 Å³ per atom, and is listed with 14 atoms in its primitive cell. On its own mesh of k-points, that structure's gap is 2.7 eV in r²SCAN+U (a full calculation may find another magnetic order, and a gap that differs by about 1 eV). The Materials Project or the COD lists a sample in that space group.", "The CoO in the mixture lies 4 meV per atom below its usual form, which is in space group Fm-3m (COD 1533087).", "The relaxed crystal is itself among the listed phases, one from the Materials Project, and the Materials Project or the COD lists a sample in its space group.", "Occupations of the d shells' natural orbitals, out of 1 for each spin, with U = 2.3 eV on Co: Co, majority 0.99 × 4, 0.98 and minority 0.98 × 2, 0.24, 0.10, 0.07.", "The electrons with a U may settle in several states, and this is the lowest that a search found in this cell."]}, "run_times": {"relaxation_and_ground_state": ["r²SCAN+U single point, 10 runs: from 8 s (7 atoms, 100 k-points, spin-polarised) to 19 s (7 atoms, 972 k-points, spin-polarised) on 4 vCPUs (AMD EPYC), summing to 1.9 min.", "r²SCAN+U single point, 2 runs (14 atoms, spin-polarised): 10 s (144 k-points, light settings) and 14 s (200 k-points) on 16 vCPUs (AMD EPYC).", "r²SCAN+U search for the lowest filling of the orbitals, 3 runs (spin-polarised, light settings): from 9 s (14 atoms, 3×3×3 k-mesh) to 39 s (7 atoms, 32 k-points) on 4 vCPUs (AMD EPYC), summing to 83 s.", "r²SCAN+U relaxation, 2 runs (spin-polarised): 13 s (7 atoms, 400 k-points, 7 steps) and 14 s (14 atoms, 48 k-points, 6 steps) on 16 vCPUs (AMD EPYC).", "r²SCAN+U relaxation (7 atoms, 243 k-points, spin-polarised, 6 steps): 21 s on 4 vCPUs (AMD EPYC).", "r²SCAN+U single point with band energies, 2 runs (14 atoms, 200 k-points, spin-polarised): 10 s (bands at 8 k-points) and 17 s (bands at 63 k-points) on 16 vCPUs (AMD EPYC).", "Together these used 35 vCPU-minutes."]}}